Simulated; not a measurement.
{"formula": "La3YCu2", "space_group": "Pmc2_1", "property": "Bader charges", "method": {"name": "r²SCAN, with Bader's analysis of the density", "program": "our DFT code", "known_error": "In our tests on over 100 crystals, our DFT code's and VASP's mean charges of an element differed by 0.01 e in the median, and by about 0.3 e at most, in perchlorates, where our DFT code's match a calculation with all the electrons."}, "notes": ["Sites are numbered by element in the order of the structure's list, and are given only where an element's atoms differ by 0.05 e or more.", "A Bader charge is not an oxidation state: in a salt it's usually smaller, and in an alloy it also counts how the atoms share the space.", "Our own script averages the atoms' charges, and gives any maximum of the density on a bond between two like atoms of a non-metal or metalloid to those atoms.", "Electrons between the atoms, as in an electride, count as an atom's unless the density has a maximum there."], "values": {"mean_charges_e": {"La": 0.84, "Y": 1.22, "Cu": -1.87}, "charges_of_unlike_sites_e": {"Cu1": -1.91, "Cu2": -1.83}, "mean_basin_volumes_Å3": {"La": 27.6, "Y": 21.4, "Cu": 30.2}}, "structure": {"cell": {"a": 5.062, "b": 9.162, "c": 7.096}, "sites": [["La", "2a", 0, 0.0856, 0], ["La", "2a", 0, 0.3427, 0.3613], ["La", "2b", 0.5, 0.1577, 0.6425], ["Y", "2b", 0.5, 0.4234, 0.0087], ["Cu", "2a", 0, 0.3549, 0.7745], ["Cu", "2b", 0.5, 0.16, 0.234]], "relaxed_in": "r²SCAN", "starting_structure": "a calculated one from the Alexandria database"}, "ground_state": {"method": "r²SCAN", "program": "our DFT code", "energy_above_hull_meV_per_atom": 23, "magnetic_order": "none"}, "run_times": {"this_property": ["Our DFT code, r²SCAN single point with Bader charges (12 atoms, 280 k-points): 47 s on 16 vCPUs (Intel Xeon)."]}}